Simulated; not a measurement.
{"material": "amorphous Ti₄₈Al₂₉Nb₂₃ oxide", "family": "optical oxide films and glasses", "design": {"base": "Ti", "second": "Al", "second_percent": 29, "third": "Nb", "third_percent": 23, "fourth": null, "fourth_percent": 0}, "nominal_atomic_percent": {"Al": 9.76, "Nb": 7.74, "O": 66.33, "Ti": 16.16}, "method": "One cell of this glass, which learned potentials quenched from the melt and DFT then relaxed. One cell's values scatter about the glass's. Springs kept the hot anions from pairing. So fast a quench leaves more disorder than a real glass has, and the composition may really crystallise or unmix. VASP then calculated the cells in r²SCAN+rVV10 at one k-point, without spin. A cell counts as relaxed if no force is over 0.15 eV/Å. A learned potential proposes how the ions follow a strain or a field, and directions in which it slides are pinned. That can leave one cell's modulus a fifth too high. The moduli are Voigt's averages, an upper bound. Neighbours are counted within 1.32 times the cation's usual distance to its three nearest anions, and their means are over the cations. The mean bond length averages each kind of bond's median. The formation energy is from the elements' crystals and molecules, whose runs had their own cutoff and k-meshes, with no correction. The electrons' responses are plain r²SCAN's. The spectrum is of independent electrons on a finer mesh, with the empty bands raised by HSE06's shift. Tauc's line is fitted where α is 30,000 to 200,000 per cm, and no gap is given where it ends well below the cells' lowest transitions. The index is at 633 nm, from ε∞ in a finite field, with that spectrum's dispersion.", "check_against_measurements": {"summary": "Against measurements on dense films and bulk glasses of oxides and oxynitrides, this method's mean error, and its root-mean-square error in a change, were: density 1% low and 5% (45 cases); Young's modulus 18% low and 21% (29 cases); index 1% high and 3% (34 cases); dielectric constant κ 3% low and 37% (76 cases); Tauc gap 13% low and 23% (31 cases, and 1 with no value). Over amorphous materials of all sorts, they were 1% high and 2% for 50 bond lengths, and 1% high and 13% for 53 coordination numbers. No formation energy or thermal conductivity was compared.", "properties": {"density": {"bar": "met", "least_change_taken_as_resolved": "12%"}, "Young's modulus": {"bar": "missed, with an error in a change of 21% (23% among films), against a bar of 11% and 64% for predicting no change", "least_change_taken_as_resolved": "26%"}, "refractive index": {"bar": "missed, with an error in a change of 4.1% among films, against a bar of 3.5% and 19% for predicting no change", "least_change_taken_as_resolved": "7%"}, "dielectric constant κ": {"bar": "missed, with an error in a change of 37% (45% among films), against a bar of 15% and 90% for predicting no change", "least_change_taken_as_resolved": "57%"}, "Tauc gap": {"bar": "missed, with an error in a change of 23%, against a bar of 9% and 39% for predicting no change", "least_change_taken_as_resolved": "26%"}, "mean bond length": {"bar": "missed, with an error in a change of 2.7% among films, against a bar of 2% and 22% for predicting no change", "least_change_taken_as_resolved": "4%"}, "mean coordination number": {"bar": "missed, with an error in a change of 13% (15% among films), against a bar of 10% and 69% for predicting no change", "least_change_taken_as_resolved": "17%"}}}, "atoms_in_the_cell": {"Al": 10, "Nb": 8, "O": 69, "Ti": 17}, "density_g_per_cm3": 4.055, "youngs_modulus_gpa": 120.511, "mean_coordination": 5.514, "mean_bond_length_angstrom": 1.929, "formation_energy_ev_per_atom": -3.157, "static_dielectric_constant": 21.108, "refractive_index": 2.187, "tauc_gap_ev": 4.149, "bulk_modulus_gpa": 91.454, "shear_modulus_gpa": 47.06, "electronic_dielectric_constant": 4.544, "hse06_gap_between_levels_at_gamma_ev": 4.28, "failures": [], "structure_from_the_learned_potential": {"cubic_cell_side_angstrom": 10.631, "positions_angstrom": {"Al": [[9.983, 10.163, 8.379], [8.295, 5.658, 7.732], [6.2, 8.117, 7.37], [0.98, 9.041, 1.952], [6.067, 3.639, 9.179], [6.315, 6.399, 9.887], [8.12, 0.749, 10.155], [1.652, 8.09, 8.058], [7.774, 4.62, 1.32], [0.524, 0.906, 3.052]], "Nb": [[9.33, 7.781, 10.12], [4.329, 2.145, 3.488], [1.089, 4.41, 7.688], [2.075, 4.432, 3.666], [9.904, 5.312, 5.141], [4.4, 7.07, 4.775], [8.315, 10.241, 2.52], [8.842, 2.601, 7.317]], "O": [[2.066, 4.26, 9.364], [9.127, 6.418, 3.657], [7.606, 7.334, 0.174], [5.9, 2.654, 4.147], [8.745, 1.114, 8.407], [2.045, 2.655, 7.412], [3.856, 0.402, 4.047], [1.425, 2.363, 3.767], [2.521, 9.699, 8.445], [1.914, 10.625, 2.24], [5.281, 3.093, 7.558], [9.002, 9.321, 4.394], [9.414, 5.323, 1.187], [6.279, 7.42, 4.231], [8.342, 4.059, 4.642], [4.61, 1.324, 1.795], [0.649, 8.194, 3.504], [6.938, 5.701, 2.48], [10.419, 3.292, 8.803], [6.69, 1.845, 9.793], [9.473, 1.485, 3.403], [9.535, 1.57, 0.218], [2.992, 5.742, 4.677], [2.413, 1.803, 10.119], [9.379, 6.327, 9.031], [1.346, 6.261, 7.949], [7.855, 8.475, 2.317], [7.258, 0.431, 3.904], [10.203, 10.208, 2.032], [7.685, 3.087, 2.158], [3.453, 8.588, 4.236], [10.545, 6.947, 5.755], [4.608, 3.062, 10.331], [1.665, 8.701, 6.296], [0.935, 0.026, 4.671], [1.834, 5.865, 2.301], [3.37, 3.094, 5.031], [9.752, 4.636, 7.022], [0.138, 8.585, 8.821], [3.393, 3.631, 2.422], [8.757, 9.657, 9.665], [3.238, 4.924, 7.206], [7.631, 3.965, 8.048], [7.356, 0.212, 1.05], [8.116, 6.146, 5.984], [3.336, 5.353, 0.262], [1.094, 3.188, 0.996], [2.648, 8.44, 1.442], [6.937, 9.377, 6.422], [6.907, 4.74, 10.437], [5.665, 8.914, 8.82], [5.297, 9.064, 2.419], [7.868, 1.709, 5.991], [10.407, 2.104, 6.26], [4.52, 6.535, 2.771], [4.339, 0.627, 8.854], [9.673, 9.887, 6.65], [0.635, 0.699, 8.84], [0.151, 4.688, 3.466], [10.61, 7.747, 0.96], [5.576, 5.188, 5.281], [7.018, 6.813, 8.227], [2.711, 0.677, 6.403], [5.101, 5.366, 8.944], [5.149, 7.22, 0.444], [4.286, 10.142, 0.365], [4.739, 7.577, 6.527], [3.112, 7.54, 9.154], [1.075, 4.264, 5.617]], "Ti": [[2.769, 3.498, 0.4], [7.144, 5.777, 4.414], [0.38, 2.178, 10.166], [1.464, 2.047, 5.672], [3.829, 10.037, 2.214], [2.505, 0.956, 8.4], [2.527, 9.935, 5.224], [3.336, 5.708, 8.97], [5.054, 1.3, 10.46], [8.102, 10.39, 5.654], [10.394, 6.233, 2.305], [7.922, 2.412, 3.766], [4.503, 3.987, 6.314], [3.441, 6.778, 1.406], [4.083, 9.257, 9.425], [6.289, 7.527, 2.029], [10.578, 8.684, 5.124]]}}, "structure_relaxed_by_dft": {"cubic_cell_side_angstrom": 10.627, "positions_angstrom": {"Al": [[9.975, 10.171, 8.38], [8.292, 5.664, 7.717], [6.181, 8.134, 7.37], [0.981, 9.033, 1.944], [6.068, 3.632, 9.17], [6.316, 6.397, 9.874], [8.125, 0.762, 10.152], [1.651, 8.072, 8.055], [7.777, 4.617, 1.313], [0.522, 0.897, 3.057]], "Nb": [[9.327, 7.778, 10.108], [4.35, 2.155, 3.504], [1.081, 4.404, 7.686], [2.06, 4.421, 3.661], [9.899, 5.295, 5.118], [4.381, 7.064, 4.754], [8.316, 10.247, 2.519], [8.85, 2.611, 7.319]], "O": [[2.069, 4.267, 9.373], [9.132, 6.408, 3.631], [7.589, 7.34, 0.18], [5.916, 2.687, 4.175], [8.761, 1.113, 8.411], [2.072, 2.658, 7.426], [3.837, 0.418, 4.059], [1.409, 2.362, 3.771], [2.532, 9.68, 8.449], [1.921, 10.621, 2.24], [5.271, 3.099, 7.548], [9.017, 9.345, 4.381], [9.417, 5.318, 1.152], [6.274, 7.422, 4.214], [8.358, 4.049, 4.64], [4.637, 1.334, 1.816], [0.658, 8.199, 3.507], [6.943, 5.697, 2.466], [10.416, 3.287, 8.806], [6.701, 1.863, 9.782], [9.463, 1.459, 3.425], [9.539, 1.57, 0.245], [2.965, 5.747, 4.675], [2.399, 1.809, 10.132], [9.368, 6.321, 9.022], [1.318, 6.25, 7.936], [7.876, 8.469, 2.319], [7.236, 0.44, 3.889], [10.205, 10.205, 2.028], [7.693, 3.081, 2.148], [3.446, 8.607, 4.197], [10.51, 6.936, 5.761], [4.616, 3.047, 10.325], [1.671, 8.667, 6.293], [0.947, 0.035, 4.679], [1.836, 5.845, 2.273], [3.356, 3.092, 5.031], [9.741, 4.634, 7.014], [0.131, 8.579, 8.813], [3.386, 3.614, 2.434], [8.752, 9.658, 9.669], [3.219, 4.926, 7.211], [7.626, 3.973, 8.04], [7.344, 0.21, 1.04], [8.097, 6.132, 5.969], [3.388, 5.321, 0.27], [1.093, 3.195, 1.011], [2.641, 8.432, 1.44], [6.939, 9.377, 6.425], [6.904, 4.739, 10.428], [5.625, 8.914, 8.822], [5.295, 9.046, 2.394], [7.896, 1.701, 5.98], [10.428, 2.116, 6.289], [4.513, 6.527, 2.774], [4.331, 0.651, 8.876], [9.682, 9.887, 6.645], [0.645, 0.69, 8.85], [0.137, 4.66, 3.439], [10.604, 7.749, 0.958], [5.549, 5.213, 5.261], [7.017, 6.833, 8.219], [2.71, 0.667, 6.415], [5.111, 5.36, 8.919], [5.144, 7.211, 0.426], [4.247, 10.167, 0.382], [4.729, 7.603, 6.502], [3.077, 7.516, 9.183], [1.07, 4.259, 5.604]], "Ti": [[2.773, 3.492, 0.411], [7.126, 5.795, 4.408], [0.383, 2.177, 10.174], [1.481, 2.037, 5.671], [3.823, 10.038, 2.237], [2.508, 0.955, 8.404], [2.534, 9.915, 5.23], [3.343, 5.687, 8.976], [5.078, 1.294, 10.479], [8.11, 10.393, 5.65], [10.401, 6.212, 2.279], [7.912, 2.414, 3.766], [4.49, 4.004, 6.314], [3.447, 6.771, 1.394], [4.051, 9.232, 9.465], [6.315, 7.531, 2.001], [10.575, 8.669, 5.128]]}}, "run_times": ["melt and quench on the learned potential PET-MAD-S 1.6 (with VASP's single points, to correct its pressure), 6 runs (101 to 104 atoms): 3,572 to 3,899 s each on 4 vCPUs (Intel Xeon).", "r²SCAN+rVV10 relaxation in VASP, 6 runs (101 to 104 atoms): 342 to 1,423 s each on 16 vCPUs (AMD EPYC, Intel Xeon).", "r²SCAN response to a field in VASP, 4 runs (101 to 104 atoms): 1,622 to 2,593 s each on 16 vCPUs (AMD EPYC, Intel Xeon).", "r²SCAN+rVV10 force constants in VASP, 4 runs (101 to 104 atoms): 751 to 1,447 s each on 16 vCPUs (AMD EPYC, Intel Xeon).", "r²SCAN+rVV10 elastic constants in VASP, 6 runs (101 to 104 atoms): 891 to 2,250 s each on 16 vCPUs (AMD EPYC, Intel Xeon).", "HSE06 levels in VASP, 4 runs (101 to 104 atoms): 195 to 304 s each on 16 vCPUs (AMD EPYC, Intel Xeon).", "r²SCAN optical spectrum in VASP, 4 runs (101 to 104 atoms): 723 to 847 s each on 16 vCPUs (AMD EPYC, Intel Xeon)."]}